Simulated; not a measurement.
{"formula": "BaNpF6", "space_group": "Fm-3m", "property": "band gap", "method": {"name": "HSE06, without phonons or spin–orbit coupling", "program": "dft", "known_error": "We have no test on such magnets, and in our tests on four magnetic dioxides of actinides HSE06 missed the measured gap by 0.3 eV on average."}, "notes": ["The least direct gap is taken within one spin.", "Spin–orbit coupling, which is left out, splits a partly filled f shell, and may change this gap markedly.", "The remaining notes are on the crystal's structure and ground state.", "A partly filled 5f shell has several states in r²SCAN, and a calculation can end in one that is up to 0.1 eV per atom above the lowest, with another gap and another ranking of the magnetic orders.", "The ground state's moments on neptunium are the spins alone, without the orbital moments that spin–orbit coupling brings. The real moments on neptunium, and their order, may be quite different, or they may vanish.", "r²SCAN puts the filled 5f levels of neptunium too high and the empty ones too low, so the real gap may be much wider than r²SCAN's, as it was by 1.5 to 2 eV in our tests of three dioxides.", "r²SCAN can choose the wrong magnetic order, or give one to a crystal that really has none."], "caution": "Some of these results are doubtful; see the notes after them.", "values": {"band_gap_eV": 4.26, "gap_type": "indirect, but nearly direct", "valence_top_at": "L", "conduction_bottom_at": "Γ", "least_direct_gap_eV": 4.27, "least_direct_gap_at": "L", "band_gap_with_spin_orbit_eV": null}, "structure": {"cell": {"a": 9.533}, "sites": [["Ba", "4a", 0, 0, 0], ["Np", "4b", 0.5, 0.5, 0.5], ["F", "24e", 0.2722, 0, 0]], "relaxed_in": "r²SCAN", "starting_structure": "a calculated one from the Open Quantum Materials Database"}, "ground_state": {"method": "r²SCAN", "program": "dft", "energy_above_hull_meV_per_atom": 66, "band_gap_eV": 2.09, "band_gap_with_spin_orbit_eV": 1.97, "magnetic_order": "ferromagnetic", "kind_of_order_is_decided_in_this_method": false}, "notes_on_the_results": {"notes": ["Both edges belong to the majority spin.", "HSE06's state is the lower of two that were found with the d or f orbitals filled differently, by 192 meV per atom.", "HSE06 with spin–orbit coupling isn't set up here for magnets. The change that the coupling makes in r²SCAN would leave a gap of 4.14 eV, but what it does to this partly filled shell there needn't hold in HSE06.", "The remaining notes are on the crystal's structure and ground state.", "The magnetic order is undecided, since the lowest states are too close to rank with confidence."]}, "run_times": {"this_property": ["HSE06 single point with band energies, 2 runs (8 atoms, 3×3×3 k-mesh, bands at 3 k-points, spin-polarised): 44 to 59 s each on 16 vCPUs (Intel Xeon).", "PBEsol+U single point, 3 runs (8 atoms, 16 k-points, spin-polarised): 10 to 16 s each on 4 vCPUs (Intel Xeon), summing to 37 s.", "PBEsol+U search for the lowest filling of the orbitals (8 atoms, 16 k-points, spin-polarised, light settings): 72 s on 4 vCPUs (Intel Xeon).", "Together these used 35 vCPU-minutes."]}}